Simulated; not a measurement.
{"formula": "HoMo6Se8", "space_group": "R-3", "property": "surface energy and work function", "of": {"face": "(1 0 -1 1)", "termination": "half a plane of Ho, with Se at 0.82 Å beneath it as cut"}, "method": {"name": "r²SCAN on a slab", "program": "our DFT code", "known_error": "In our r²SCAN tests, work functions were 0.2 eV too low on average and up to 0.7 (37 faces of 16 crystals), and five elements' mean surface energies within 21% of measurement; compounds' are untested."}, "notes": ["The surface stress is rough: in our test on one face of a metal, it went from 0.8 to 1.9 N/m with the mesh and the thickness.", "The cut leaves half of one plane on each side, and a face that ends in a whole plane can have very different values.", "The cut breaks 8.8 Ho–Se (2.79 to 3.09 Å) and 4.4 Mo–Se (2.75 Å) bonds per nm², for the two new faces together.", "The slab is bare and stoichiometric. A learned potential (PET-OMat) chose its cut and starting positions, from which r²SCAN relaxed it, with its middle held. A reconstruction may have been missed, and no other thickness was tried.", "The remaining notes are on the crystal's structure and ground state.", "Ho is calculated as trivalent, with its 4f electrons held in the core, so their moment and levels are left out. Its PAW file is pslibrary's, regenerated with an added f projector that was set by agreement with VASP."], "caution": "Some of these results are doubtful; see the notes after them.", "structure": {"cell": {"a": 9.499, "c": 11.794}, "sites": [["Ho", "3a", 0, 0, 0], ["Mo", "18f", 0.0177, 0.1697, 0.4061], ["Se", "6c", 0, 0, 0.2363], ["Se", "18f", 0.0062, 0.6265, 0.7485]], "relaxed_in": "r²SCAN", "starting_structure": "a calculated one from the Materials Project", "slab": {"atoms": 60, "thickness_A": 13.5, "surface_cell": {"a": 6.75, "b": 13.5, "gamma": 89.5}}}, "values": {"surface_energy_J_per_m2": 0.41, "work_function_eV": 4.77, "tensile_surface_stress_averaged_over_directions_N_per_m": -1.6, "outer_atoms_move_out_from_slab_middle_A": {"Ho": -1.83}}, "ground_state": {"method": "r²SCAN", "program": "our DFT code", "energy_above_hull_meV_per_atom": 19, "magnetic_order_without_4f_moments": "none"}, "notes_on_the_results": {"notes": ["Relaxing forms new Ho–Se bonds of 2.70 Å in place of severed ones.", "It moves Ho atoms by up to 2.0 Å, so the values are of a face that has rearranged, and may no longer end as it was cut.", "The remaining notes are on the crystal's structure and ground state.", "The ground state's Fermi level lies about 0.2 eV below a gap of about 1.0 eV, with 1 hole between them for every 15 atoms."]}, "run_times": {"this_property": ["The learned potential PET-OMat, first guess at the structure, which DFT may not use (15 atoms): 10 s on 4 vCPUs (AMD EPYC).", "The learned potential PET-OMat, screening and relaxations of candidate slabs, 3 runs (at most 112 atoms): from 82 s (1 face) to 5.7 min (15 faces) on 16 vCPUs (AMD EPYC), summing to 9.0 min.", "Our DFT code, r²SCAN relaxation in a fixed cell, 3 runs (cell with vacuum): from 19 min (45 atoms, 24 k-points, 6 steps) to 22 min (60 atoms, 18 k-points, 6 steps) on 16 vCPUs, summing to 63 min.", "Our DFT code, r²SCAN single point, 6 runs: from 2.0 min (15 atoms, 756 k-points) to 11 min (60 atoms, 45 k-points, cell with vacuum) on 16 vCPUs, summing to 39 min.", "Together these used 29 vCPU-hours.", "These runs were for 3 cuts of its faces together."]}}